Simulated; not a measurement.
{"formula": "FeS2", "space_group": "Pa-3", "property": "sound speeds, the Debye temperature, and rough estimates of the thermal conductivity", "method": {"name": "Christoffel's equation for sound, starting from the crystal as relaxed in vdW-DF-cx", "program": "VASP 6.6.1", "run_in": "vdW-DF-cx", "by_quantity": ["Debye temperature, longitudinal speed of sound, transverse speed of sound: vdW-DF-cx, from the elastic constants"], "in_general": "The elastic constants, from strained cells in the ground state's own method, give the speeds and the Debye temperature. Cahill's model gives the conductivity of a glass, and Slack's formula a rough one for the crystal, with no scattering calculated and the anharmonicity guessed from Poisson's ratio. In our test on 51 measured crystals, with r²SCAN's elastic constants, Slack's was typically off by a factor of 2.6, either way. The ground state's own program gives the stresses. Our own scripts fit the elastic constants to them, and apply the published formulas."}, "values": {"longitudinal_sound_speed_of_a_polycrystal_in_km/s": 8.46, "shear_sound_speed_of_a_polycrystal_in_km/s": 5.33, "Debye_mean_of_the_sound_speeds_in_km/s": 5.83, "highest_sound_speed_in_any_direction_in_km/s": 9.2, "lowest_sound_speed_in_any_direction_in_km/s": 4.82, "acoustic_impedance_of_a_polycrystal_in_MRayl": 43.9, "Debye_temperature_from_the_elastic_constants_in_K": 742, "least_lattice_thermal_conductivity_at_300_K_by_Cahill's_model_in_W/(m_K)": 1.43, "lattice_thermal_conductivity_at_300_K_by_Slack's_formula_in_W/(m_K)": 58.2}, "structure": {"cell": {"a": 5.354}, "sites": [["Fe", "4a", 0, 0, 0], ["S", "8c", 0.3817, 0.3817, 0.3817]], "relaxed_in": "vdW-DF-cx", "starting_structure": "a measured one from the Crystallography Open Database"}, "notes_on_the_results": {"notes": ["Sound, from the elastic constants by VASP's vdW-DF-cx: in a polycrystal 8.46 km/s lengthwise and 5.33 in shear, from a bulk modulus of 175 GPa, a shear modulus of 148 GPa and a density of 5.19 g/cm³. Its acoustic impedance is 43.9 MRayl.", "The three waves' speeds in km/s are 9.20, 4.82 and 4.82 along a. Over all directions they range from 4.82 to 9.20.", "Debye temperature: 742 K, from a mean speed of 5.83 km/s, which is over the single crystal's directions and weights the slowest waves most.", "Cahill's model gives 1.43 W/(m K) at 300 K for the conductivity that its lattice would have as a glass, which is roughly the least that it could have.", "Slack's formula gives 58 W/(m K) at 300 K, for 12 atoms in the primitive cell and a Grüneisen parameter of 1.18, which is only guessed from Poisson's ratio, 0.17. No scattering of phonons was calculated."]}, "run_times": {"this_calculation": ["The learned potential PET-OMat, finite-difference Hessian to precondition DFT's relaxation, 2 runs (12 atoms): 7 s each on 4 vCPUs (AMD EPYC).", "VASP, vdW-DF-cx relaxation in a fixed cell for the elastic constants, 2 runs (12 atoms, 11×11×11 k-mesh, 2 steps): 17 to 22 min each on 16 vCPUs.", "Together these used 11 vCPU-hours."]}}